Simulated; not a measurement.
{"formula": "BaNbF6", "space_group": "P-1", "property": "Bader charges", "method": {"name": "r²SCAN, with Bader's analysis of the density", "program": "our DFT code", "known_error": "In our tests on over 100 crystals, our DFT code's and VASP's mean charges of an element differed by 0.01 e in the median, and by about 0.3 e at most, in perchlorates, where our DFT code's match a calculation with all the electrons."}, "notes": ["A Bader charge is not an oxidation state: in a salt it's usually smaller, and in an alloy it also counts how the atoms share the space.", "Our own script averages the atoms' charges, and gives any maximum of the density on a bond between two like atoms of a non-metal or metalloid to those atoms.", "The remaining notes are on the crystal's structure and ground state.", "r²SCAN can choose the wrong magnetic order, or give one to a crystal that really has none."], "caution": "The crystal's structure or ground state is in some doubt; see the notes after the results.", "values": {"mean_charges_e": {"Ba": 1.78, "Nb": 2.72, "F": -0.75}, "mean_basin_volumes_Å3": {"Ba": 23.3, "Nb": 10.4, "F": 14.0}}, "structure": {"cell": {"a": 4.82, "b": 4.842, "c": 5.17, "alpha": 83.63, "beta": 97.1, "gamma": 82.55}, "sites": [["Ba", "1a", 0, 0, 0], ["Nb", "1h", 0.5, 0.5, 0.5], ["F", "2i", 0.1668, 0.728, 0.5734], ["F", "2i", 0.26, 0.4397, 0.1693], ["F", "2i", 0.435, 0.1632, 0.739]], "relaxed_in": "r²SCAN", "starting_structure": "a calculated one from the Alexandria database"}, "ground_state": {"method": "r²SCAN", "program": "our DFT code", "energy_above_hull_meV_per_atom": 33, "magnetic_order": "antiferromagnetic", "kind_of_order_is_decided_in_this_method": false}, "notes_on_the_results": {"notes": ["The remaining notes are on the crystal's structure and ground state.", "The crystal's relaxation moved far from the starting structure.", "The magnetic order is undecided, since the lowest states are too close to rank with confidence.", "The gap depends on the order: in r²SCAN and on the same k-points, another state, with a net moment of 1.0 μB per formula unit, has a gap that is 0.08 eV narrower.", "Without a U, the gap in r²SCAN of a compound with moments on an open d shell can be several times too narrow."]}, "run_times": {"this_property": ["Our DFT code, r²SCAN single point with Bader charges (16 atoms, 180 k-points, spin-polarised): 28 s on 16 vCPUs (AMD EPYC)."]}}